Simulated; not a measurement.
{"formula": "Ba7SbS5", "space_group": "Cmcm", "property": "Mössbauer parameters", "of": {"nucleus": "121Sb"}, "method": {"name": "r²SCAN+rVV10", "program": "dft", "known_error": "In our tests its isomer shifts missed 16 measured ones by 0.5 mm/s on average, and its quadrupole couplings missed 83 measured ones of various elements, three of them Sb's, by 10% in the median."}, "notes": ["The parameters are for atoms at rest. Velocities are for the γ ray of 37.13 keV. The coupling is eQVzz, for the ground level's tabulated quadrupole moment Q of −543 mb (Stone, IAEA, INDC(NDS)-0833, 2021).", "The hyperfine field rests on the calculated magnetic order, leaves out its orbital and dipolar parts, and isn't given as a value. At Sb in Pd₂MnSb it was 15% too large (Phys. Rev. C 13, OSTI 7362589).", "The isomer shift is against InSb, from the density at the nucleus by a straight line that is fitted to the measured shifts of 16 sites. In our tests that line put InSb itself at +0.47 mm/s, and not at zero. How well it ranks similar crystals hasn't been tested.", "Spin–orbit coupling is left out, which can move the gradients at and beside Sb. In our tests it moved some heavy elements' by next to nothing, and Bi's in Bi₂Se₃ by over half.", "The gradients are those of the magnetic state, whose order, uneven filling of the orbitals or slight distortion can give a site a gradient or an asymmetry that the structure's symmetry forbids.", "The remaining notes are on the crystal's structure and ground state.", "r²SCAN+rVV10 can give a metal moments that are too large, or that the real one lacks, and can choose the wrong order."], "caution": "The crystal's structure or ground state is in some doubt; see the notes after the results.", "values": {"sites": {"Sb": {"isomer_shift_mm_per_s": 1.03, "quadrupole_coupling_mm_per_s": 5.93, "Vzz_1e21_V_per_m2": -13.5, "asymmetry": 0.41, "Vzz_axis": "along a", "contact_hyperfine_field_T": null}}}, "structure": {"cell": {"a": 4.623, "b": 14.902, "c": 26.833}, "sites": [["Ba", "4c", 0, 0.4671, 0.25], ["Ba", "8f", 0, 0.0913, 0.608], ["Ba", "8f", 0, 0.1785, 0.1749], ["Ba", "8f", 0, 0.3644, 0.5346], ["Sb", "4c", 0, 0.7948, 0.25], ["S", "4a", 0, 0, 0], ["S", "8f", 0, 0.2724, 0.0719], ["S", "8f", 0, 0.4577, 0.64]], "relaxed_in": "r²SCAN+rVV10", "starting_structure": "a calculated one from the Alexandria database"}, "ground_state": {"method": "r²SCAN+rVV10", "program": "dft", "energy_above_hull_meV_per_atom": 27, "magnetic_order": "ferromagnetic", "kind_of_order_is_decided_in_this_method": false}, "notes_on_the_results": {"notes": ["At Sb the calculation gives a contact hyperfine field of +5.1 T, counted as positive along the crystal's net spin moment.", "By Löwdin's projections, Sb's valence shell holds 1.54 s and 4.00 p electrons, of which the p orbital along the axis of Vzz holds 1.37 electrons, and the two across it 1.32 each on average. These counts move charge from anions to cations, so they compare only between sites with like neighbours, and to about 0.03 electron. In our tests an imbalance of under 0.2 electron followed the gradient poorly. In a few test crystals an s electron was worth about −19 mm/s of shift, and a p electron +1.", "The remaining notes are on the crystal's structure and ground state.", "The magnetic order is undecided, since a rougher run with opposed spins, which are slight within the atomic spheres, ended near or below parallel spins and wasn't followed up.", "The ground state's bands, in r²SCAN+rVV10, touch or overlap only slightly, and that functional can close a real gap."]}, "run_times": {"this_property": ["r²SCAN+rVV10 single point with electric field gradients, 2 runs (26 atoms, spin-polarised): 97 s (54 k-points) and 2.0 min (160 k-points) on 16 vCPUs.", "r²SCAN+rVV10 single point (26 atoms, 96 k-points, spin-polarised): 1.9 min on 16 vCPUs (AMD EPYC).", "Together these used 88 vCPU-minutes."]}}